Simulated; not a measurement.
{"formula": "GaAl2N3", "space_group": "Cm", "property": "point defect", "of": {"defect": "Ga on Al's site", "site": ["Al", "2a", 0.3866, 0, 0.2773]}, "method": {"name": "HSE06 supercell at one k-point, with the atoms held where r²SCAN left them after a search in PBEsol, and corrected for its size", "program": "VASP 6.6.1, with our DFT code for the band gap and the permittivities, and pydefect 0.10.1 for the correction", "known_error": "This sort of defect wasn't checked systematically, but donors' levels deeper than 0.1 eV were 0.3 eV from measured ones on average, and anion vacancies' 0.5 eV."}, "notes": ["VASP then ran HSE06 on one of the defect's structures and on the perfect cell, with the atoms held. Those are the states that were stable in r²SCAN or might become so, and the hybrid hasn't tested any other charge. The valence-band top is the perfect cell's highest level, moved by r²SCAN's step from its k-point to the true top, and the gap of 4.7 eV is HSE06's by our DFT code.", "An electron that might trap itself beside it wasn't sought. Only the nearest neighbours are listed, so longer bonds may be left out.", "The remaining notes are on the crystal's structure and ground state.", "The gap in r²SCAN is typically 20 to 30% too narrow, by our tests."], "caution": "Some of these results are doubtful; see the notes after them.", "structure": {"cell": {"a": 11.475, "b": 3.131, "c": 7.414, "beta": 104.81}, "sites": [["Ga", "2a", 0, 0, 0], ["Ga", "2a", 0.3325, 0, 0.6641], ["Al", "2a", 0.0556, 0, 0.6086], ["Al", "2a", 0.3866, 0, 0.2773], ["Al", "2a", 0.6655, 0, 0.3325], ["Al", "2a", 0.7208, 0, 0.945], ["N", "2a", 0.1281, 0, 0.8691], ["N", "2a", 0.1785, 0, 0.4785], ["N", "2a", 0.4621, 0, 0.5367], ["N", "2a", 0.5144, 0, 0.1574], ["N", "2a", 0.7913, 0, 0.2067], ["N", "2a", 0.8451, 0, 0.8202]], "relaxed_in": "r²SCAN", "starting_structure": "a calculated one from the Materials Project"}, "values": {"host_band_gap_eV": 4.68, "stable_charges": [0], "transition_levels": []}, "ground_state": {"method": "r²SCAN", "program": "our DFT code", "energy_above_hull_meV_per_atom": 6, "magnetic_order": "none"}, "notes_on_the_results": {"notes": ["Charges from +2 to −2 were calculated, in a supercell of 96 atoms whose images lie 9.7 Å apart. There, at one mean-value k-point, away from Γ, VASP relaxed 15 defect structures with PBEsol, and then, with r²SCAN, the best at each charge that the defect held. A relaxation stops, often at its first step in the second functional, once it is predicted to gain under 4 meV more in the first or 8 meV in the second, and that gain is counted. One that runs out of steps may have up to 50 meV left. The size correction (after Kumagai and Oba) uses a static permittivity of 8.3 to 9.5 by axis. Of three sites it is on the one that is lowest at a charge of 0, by 0.03 and 0.07 eV in PBEsol. Its other charges were started only there, and on another site its levels may differ. Of the four sites that Al has, only three were calculated.", "The defect is neutral at every Fermi level, with no level found in the gap. No positive state was found to be stable in the gap. No negative state was found to be stable in the gap.", "Counting from the valence-band top, the study from r²SCAN's energies, in the same gap, has no level in the gap.", "At a charge of 0, it has 4 N at 1.95 Å, where Al had 4 N at 1.90 Å.", "HSE06 often makes so wide a gap too narrow, by a few tenths of an eV or, in the widest, by over 2 eV, so levels may lie further from one edge or both than is given, and one just inside the true gap may be missed."]}, "run_times": {"this_property": ["Our DFT code, r²SCAN single point (12 atoms, 81 k-points): 15 s on 4 vCPUs (AMD EPYC 7R13).", "Our DFT code, HSE06 single point (12 atoms, 48 k-points): 28 s on 16 vCPUs (AMD EPYC).", "Our DFT code, r²SCAN single point with band energies (12 atoms, 162 k-points, bands at 4 k-points): 13 s on 4 vCPUs (AMD EPYC).", "Our DFT code, r²SCAN DFPT Γ-point phonons, permittivity and Born charges with their ground state (12 atoms, 81 k-points, further k-points of its own for the field's response): 54 s on 4 vCPUs (Intel Xeon 6975P-C).", "pydefect, finite-size charge corrections, 13 runs: 2 to 4 s each on 4 vCPUs (AMD EPYC), summing to 35 s.", "Its runs, timed or not, include those on the perfect crystal, and the semilocal search for the defect's structures."]}}